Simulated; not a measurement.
{"material": "amorphous SiO₂/largely crystalline HfO₂ with an oxide layer of 50% Lu and 50% Y", "family": "dipole layers between amorphous silica and largely crystalline hafnia", "design": {"dopant": "Lu", "codopant": "Y", "share": 50}, "added_cations_1e14_per_cm2": {"Lu": 3.63, "Y": 3.63}, "method": "Learned potentials made this structure. NEP89 quenched the two films, and PET-MAD relaxed them, and then, with every mass set to 25 u, melted the middle of the stack at 5000 K, held it at 3200 K for 4.5 ps, cooled it to 1400 K in 9 ps and then to 100 K, and relaxed it. r²SCAN at 500 eV (PAW, Γ point, dipole correction) then relaxed it for up to 12 steps, towards 0.12 eV/Å. Atoms tagged 0 stayed where the potentials put them, and those tagged 2 moved as one body. The undoped stacks' and crystalline oxides' values were calculated beforehand in the DFT code, with the same PAW files. A threshold shift is the vacuum step of a blank, which is the same stack with a layer of HfO₂, less this stack's.", "check_against_measurements": "This method missed its check: for six elements, differences between mean shifts were 0.32 V off, where 0.25 was allowed and predicting no change gives 0.44. That supports a large change's direction, and not its size. The other quantities are unchecked. No measured shift was compared for Lu. Measured with Y alone, in other stacks: −0.14 V for 0.1 nm of its oxide, and −0.22 V for 0.7 nm (Zheng et al., IEEE Transactions on Electron Devices, 2022).", "limits": "There is no silicon channel, gate metal or fixed charge, and the layer was put at the interface by hand. The potentials have no explicit long-range electrostatics. PET-MAD's energies favour large dipoles more than r²SCAN's do, so it probably exaggerates differences between layers. The slab's free faces can set its gap. The melt's height is fixed by an assumed volume for each oxide, which the added thickness mostly repeats.", "note": "This is one small glass. Its step scatters from glass to glass by 0.6 to 1.2 V, depending on the layer, so only the mean of many is a prediction. A state's shares are as the DFT code divides it among the atoms, and another division would give other shares.", "zero_of_the_shifts": "The blank only adds HfO₂ to HfO₂, which should shift nothing, yet its vacuum step lies 0.26 ± 0.05 V from that of the stack with no layer, for an unknown cause. So the zero of these shifts is unsure by about that much, and those from the blank were mostly more negative than the measured ones.", "threshold_shift_of_all_cells_V": {"mean": -0.373, "standard_error": 0.077, "cells": 128, "mean_from_the_stack_with_no_layer": -0.108}, "r2SCAN": {"vacuum_step_hafnia_less_silica_eV": -0.251, "slab_gap_eV": 3.799, "highest_filled_state_shares": {"O": 0.93, "Si": 0.0, "Hf": 0.02, "Y": 0.01, "Lu": 0.04}, "lowest_empty_state_shares": {"O": 0.66, "Si": 0.23, "Hf": 0.02, "Y": 0.03, "Lu": 0.05}, "threshold_shift_V": -1.539, "largest_force_left_eV_per_angstrom": 0.097, "dopants": {"Lu": {"effective_coordination_number": 4.84, "oxygen_bond_angstrom": 2.183, "share_of_its_oxygens_on_Si": 0.2, "share_of_its_oxygens_on_Hf": 0.85}, "Y": {"effective_coordination_number": 5.66, "oxygen_bond_angstrom": 2.306, "share_of_its_oxygens_on_Si": 0.27, "share_of_its_oxygens_on_Hf": 0.77}}, "Si_O_Si_bridges": 44, "oxygens_on_one_Si": 8, "O_O_bonds": 0}, "structure_from_the_learned_potentials": {"cell_angstrom": [10.5, 10.5, 29.0], "elements": "O O Si O Si O Si O O O O Si O Si O O Si O O O O O O Si O O O O Si O O O Si Si Si O O Si O O Si O Si O O Si Si O O Si O Si Si O Si Si O O O O O O O O O O O Si O O Si Si Hf O O Hf O Hf Hf O O O O O O Hf O Hf O O O O O Hf Hf O Hf Hf O O Hf Hf O O Hf Hf Hf O O Hf O Hf O O O O O O Hf Hf O O O Hf O Hf O O O O O O O O O O O O Hf O O O Hf Hf Y Y O O Y O Lu O Lu O Y Lu O O O Lu O O O O", "tags": "11100011000100101010111111001111011110100100110001010000101110011011010122222211221222221121222212211121121121211122221212121121112111112112112111111111111111111111", "positions_angstrom": [[7.412, 2.802, 10.183], [3.338, 5.565, 9.779], [0.464, 6.087, 10.677], [10.055, 2.446, 8.926], [4.059, 4.326, 5.976], [10.076, 6.903, 7.767], [3.274, 6.001, 11.312], [6.365, 1.003, 11.683], [9.13, 8.247, 5.889], [6.52, 6.773, 7.73], [8.006, 0.011, 5.821], [4.29, 8.741, 10.515], [5.602, 4.932, 5.91], [1.937, 6.441, 5.668], [0.956, 7.437, 9.782], [5.473, 0.71, 6.558], [5.749, 6.103, 13.111], [7.048, 4.171, 7.962], [7.153, 5.301, 10.28], [9.766, 10.467, 7.674], [8.782, 0.585, 10.262], [5.53, 8.038, 9.795], [3.472, 9.521, 9.377], [2.916, 0.596, 9.352], [5.013, 3.689, 9.519], [9.552, 9.092, 12.887], [3.003, 5.303, 5.13], [2.064, 6.485, 7.293], [7.756, 1.592, 11.162], [5.109, 7.148, 14.156], [2.249, 3.212, 9.434], [4.48, 5.429, 12.229], [3.913, 1.186, 6.402], [7.925, 6.547, 10.969], [6.611, 3.996, 9.498], [4.079, 1.448, 13.041], [1.695, 5.818, 11.746], [9.46, 9.825, 6.184], [4.74, 0.912, 15.492], [7.665, 1.368, 8.015], [1.809, 9.397, 5.925], [8.026, 7.726, 9.82], [6.841, 5.403, 6.907], [6.835, 9.361, 7.934], [8.59, 2.164, 12.423], [0.649, 3.254, 9.846], [6.793, 7.977, 8.789], [0.389, 10.054, 5.4], [3.007, 0.001, 5.693], [3.451, 1.154, 14.549], [3.948, 2.685, 5.684], [3.528, 4.152, 9.02], [1.074, 7.456, 8.128], [0.328, 6.162, 5.363], [9.141, 1.09, 8.69], [9.542, 6.713, 6.241], [2.548, 2.422, 14.978], [3.537, 4.511, 7.456], [2.587, 10.286, 14.566], [4.011, 1.286, 10.389], [0.309, 4.85, 9.653], [3.166, 1.264, 7.848], [1.465, 8.93, 7.488], [0.398, 2.996, 11.422], [3.534, 7.59, 11.368], [2.218, 7.992, 5.163], [1.142, 8.92, 20.051], [4.749, 0.818, 11.745], [8.254, 5.712, 6.128], [1.413, 0.556, 9.876], [6.946, 0.243, 7.064], [10.246, 2.268, 12.73], [9.884, 8.869, 23.433], [2.88, 2.372, 21.864], [8.129, 4.776, 23.86], [8.132, 0.962, 22.344], [9.878, 2.374, 21.861], [4.631, 0.962, 22.348], [8.583, 4.937, 18.267], [9.649, 0.704, 18.219], [2.88, 7.62, 21.848], [1.132, 10.014, 23.865], [6.685, 0.018, 17.46], [8.135, 10.018, 23.866], [9.882, 5.092, 22.045], [6.382, 8.87, 23.437], [6.38, 10.346, 22.055], [1.133, 6.207, 22.328], [4.264, 3.84, 20.181], [8.266, 3.707, 19.975], [4.628, 10.017, 23.87], [1.119, 6.101, 20.28], [9.887, 7.62, 21.845], [2.882, 3.625, 23.446], [6.381, 3.628, 23.441], [8.129, 2.332, 23.817], [9.585, 2.147, 19.668], [9.88, 3.626, 23.443], [9.883, 10.346, 22.049], [6.44, 5.167, 18.728], [6.108, 1.835, 16.551], [2.919, 3.874, 16.381], [4.633, 2.33, 23.821], [6.21, 2.184, 18.581], [6.568, 7.295, 19.348], [1.132, 0.961, 22.343], [1.023, 10.342, 18.485], [10.05, 6.262, 18.084], [1.131, 7.571, 23.803], [10.048, 7.627, 19.613], [1.132, 4.77, 23.861], [2.929, 5.381, 19.683], [3.465, 5.765, 16.167], [8.033, 0.996, 20.285], [6.382, 5.093, 22.04], [8.134, 7.578, 23.799], [6.377, 2.372, 21.861], [2.883, 5.09, 22.047], [3.226, 8.482, 19.818], [8.132, 6.21, 22.326], [8.124, 8.821, 19.286], [4.633, 4.774, 23.862], [8.309, 6.392, 20.103], [2.881, 8.868, 23.436], [1.001, 1.29, 20.131], [6.394, 0.129, 19.434], [1.127, 2.327, 23.818], [4.552, 6.54, 20.221], [2.739, 7.094, 18.465], [7.942, 4.86, 16.354], [6.384, 7.623, 21.847], [5.289, 8.92, 19.599], [9.772, 3.314, 18.017], [0.064, 8.667, 17.781], [10.165, 3.121, 14.093], [1.365, 7.885, 14.996], [4.635, 7.577, 23.799], [5.037, 3.568, 16.435], [6.203, 3.55, 19.992], [2.881, 10.345, 22.052], [1.755, 1.541, 17.524], [4.77, 1.021, 20.292], [4.632, 6.209, 22.326], [0.422, 9.554, 14.149], [3.201, 8.345, 13.761], [8.586, 9.496, 17.125], [0.419, 0.828, 12.832], [7.764, 2.112, 15.585], [0.114, 2.202, 16.253], [6.435, 4.933, 13.985], [1.359, 6.588, 16.688], [9.503, 6.313, 11.374], [0.245, 9.761, 11.224], [10.042, 0.025, 15.667], [5.767, 5.752, 16.223], [8.149, 3.811, 14.554], [6.774, 7.402, 17.389], [1.66, 8.988, 12.455], [4.615, 9.681, 11.814], [3.019, 1.993, 19.463], [2.566, 3.938, 18.387], [3.025, 10.18, 18.808], [6.945, 6.835, 12.225], [1.061, 4.516, 16.153]]}, "structure_after_r2SCAN": {"cell_angstrom": [10.5, 10.5, 29.0], "elements": "O O Si O Si O Si O O O O Si O Si O O Si O O O O O O Si O O O O Si O O O Si Si Si O O Si O O Si O Si O O Si Si O O Si O Si Si O Si Si O O O O O O O O O O O Si O O Si Si Hf O O Hf O Hf Hf O O O O O O Hf O Hf O O O O O Hf Hf O Hf Hf O O Hf Hf O O Hf Hf Hf O O Hf O Hf O O O O O O Hf Hf O O O Hf O Hf O O O O O O O O O O O O Hf O O O Hf Hf Y Y O O Y O Lu O Lu O Y Lu O O O Lu O O O O", "tags": "11100011000100101010111111001111011110100100110001010000101110011011010122222211221222221121222212211121121121211122221212121121112111112112112111111111111111111111", "positions_angstrom": [[7.434, 2.806, 10.181], [3.37, 5.588, 9.803], [0.476, 6.081, 10.65], [10.055, 2.446, 8.926], [4.059, 4.326, 5.976], [10.076, 6.903, 7.767], [3.28, 6.028, 11.343], [6.458, 0.938, 11.622], [9.13, 8.247, 5.889], [6.52, 6.773, 7.73], [8.006, 0.011, 5.821], [4.289, 8.745, 10.508], [5.602, 4.932, 5.91], [1.937, 6.441, 5.668], [0.956, 7.451, 9.777], [5.473, 0.71, 6.558], [5.763, 6.165, 13.13], [7.048, 4.171, 7.962], [7.148, 5.302, 10.274], [9.766, 10.467, 7.674], [8.815, 0.575, 10.241], [5.526, 8.037, 9.784], [3.45, 9.507, 9.372], [2.95, 0.599, 9.34], [5.025, 3.7, 9.519], [9.766, 9.158, 12.95], [3.003, 5.303, 5.13], [2.064, 6.485, 7.293], [7.823, 1.595, 11.149], [5.185, 7.28, 14.129], [2.268, 3.238, 9.409], [4.491, 5.479, 12.27], [3.913, 1.186, 6.402], [7.933, 6.541, 10.951], [6.621, 3.991, 9.5], [4.182, 1.585, 12.884], [1.69, 5.834, 11.73], [9.46, 9.825, 6.184], [5.026, 1.263, 15.3], [7.665, 1.368, 8.015], [1.809, 9.397, 5.925], [8.034, 7.719, 9.804], [6.841, 5.403, 6.907], [6.835, 9.361, 7.934], [8.672, 2.155, 12.382], [0.667, 3.287, 9.795], [6.793, 7.977, 8.789], [0.389, 10.054, 5.4], [3.007, 0.001, 5.693], [3.662, 1.434, 14.45], [3.948, 2.685, 5.684], [3.545, 4.181, 9.03], [1.074, 7.456, 8.128], [0.328, 6.162, 5.363], [9.141, 1.09, 8.69], [9.542, 6.713, 6.241], [2.821, 2.755, 14.804], [3.537, 4.511, 7.456], [2.791, 10.567, 14.576], [4.118, 1.271, 10.285], [0.341, 4.888, 9.567], [3.166, 1.264, 7.848], [1.465, 8.93, 7.488], [0.408, 3.115, 11.367], [3.534, 7.616, 11.375], [2.218, 7.992, 5.163], [1.384, 9.444, 19.948], [4.841, 0.838, 11.661], [8.254, 5.712, 6.128], [1.452, 0.627, 9.861], [6.946, 0.243, 7.064], [10.293, 2.39, 12.686], [10.136, 9.382, 23.317], [3.132, 2.884, 21.748], [8.381, 5.288, 23.743], [8.384, 1.474, 22.228], [10.13, 2.886, 21.745], [4.883, 1.474, 22.231], [8.783, 5.434, 18.218], [9.886, 1.214, 18.073], [3.132, 8.132, 21.732], [1.384, 10.526, 23.749], [6.88, 0.436, 17.345], [8.387, 10.53, 23.749], [10.134, 5.605, 21.929], [6.634, 9.383, 23.321], [6.632, 10.859, 21.939], [1.385, 6.72, 22.211], [4.502, 4.336, 20.006], [8.479, 4.197, 19.908], [4.88, 10.53, 23.754], [1.349, 6.64, 20.169], [10.139, 8.132, 21.729], [3.134, 4.138, 23.33], [6.633, 4.141, 23.325], [8.381, 2.844, 23.7], [9.811, 2.649, 19.556], [10.132, 4.139, 23.327], [10.135, 10.859, 21.933], [6.643, 5.613, 18.634], [6.32, 2.221, 16.448], [2.976, 4.042, 16.367], [4.885, 2.842, 23.705], [6.558, 2.621, 18.452], [6.743, 7.771, 19.27], [1.384, 1.473, 22.227], [1.254, 10.838, 18.377], [10.278, 6.721, 17.992], [1.383, 8.084, 23.687], [10.302, 8.105, 19.516], [1.384, 5.282, 23.745], [3.149, 5.871, 19.568], [3.589, 5.993, 16.237], [8.298, 1.475, 20.177], [6.634, 5.606, 21.923], [8.386, 8.09, 23.682], [6.629, 2.885, 21.744], [3.135, 5.603, 21.931], [3.447, 8.988, 19.702], [8.384, 6.723, 22.209], [8.274, 9.327, 19.194], [4.885, 5.287, 23.745], [8.541, 6.89, 19.978], [3.133, 9.381, 23.319], [1.229, 1.787, 20.004], [6.661, 0.587, 19.334], [1.379, 2.839, 23.702], [4.793, 7.037, 20.1], [2.96, 7.587, 18.359], [8.118, 5.434, 16.293], [6.636, 8.136, 21.73], [5.493, 9.425, 19.509], [9.935, 3.813, 17.915], [0.238, 9.165, 17.745], [10.249, 3.339, 13.975], [1.579, 8.16, 14.981], [4.887, 8.089, 23.682], [5.111, 3.841, 16.527], [6.427, 3.957, 19.88], [3.133, 10.857, 21.936], [1.976, 2.095, 17.34], [5.055, 1.571, 20.171], [4.884, 6.722, 22.21], [0.62, 9.818, 14.16], [3.387, 8.601, 13.772], [8.746, 9.862, 17.039], [0.533, 0.982, 12.784], [8.029, 2.67, 15.612], [0.106, 2.56, 16.18], [6.458, 5.023, 14.022], [1.591, 6.839, 16.626], [9.507, 6.274, 11.35], [0.352, 9.813, 11.242], [10.171, 0.36, 15.57], [5.851, 6.052, 16.31], [8.39, 4.374, 14.552], [6.874, 7.856, 17.318], [1.866, 9.239, 12.441], [4.671, 9.705, 11.777], [3.25, 2.503, 19.396], [2.588, 4.412, 18.398], [3.25, 10.708, 18.69], [6.978, 6.849, 12.216], [1.179, 4.79, 15.989]]}, "run_times": ["melt and quench of 2 cells with the learned potential PET-MAD, 64 runs (164 atoms): 2,047 to 5,212 s each on 4 vCPUs (AMD EPYC, Intel Xeon).", "r²SCAN relaxation, 128 runs (164 atoms): 135 to 1,045 s each on 16 vCPUs (AMD EPYC, Intel Xeon).", "HSE06 single point, 4 runs (164 atoms): 810 to 1,024 s each on 16 vCPUs (Intel Xeon)."]}